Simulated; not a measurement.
{"formula": "AgSO3F", "space_group": "C2/m", "property": "relaxed structure and formation energy", "method": {"name": "r²SCAN+rVV10", "program": "dft", "known_error": "On layered crystals in our tests, it missed measured formation enthalpies by 0.08 eV per atom and volumes by 1.9% on average. Its competing phases and elements may have used any of our builds. Put on one zero, their energies agreed within 0.13 meV per atom in nine of ten, but about one magnetic run in fifty ended in another state."}, "notes": ["The hull is built from a list of measured and predicted phases of these elements, in the same method. Most of those were relaxed by a learned potential and then loosely by DFT, which in a few left the potential's cell as it was.", "In our tests the cohesive energies of 22 transition metals missed by 0.4 eV per atom on average, and a compound carries its elements' errors in proportion.", "A label such as O1 counts that element's sites, in the structure's order.", "The formation energy is relative to fcc Ag, orthorhombic S₈, O₂ molecules and F₂ molecules.", "r²SCAN+rVV10 puts Cu's and Ag's filled d levels too high, so such a compound's gap is typically 0.8 to 1.5 eV too narrow, and can close."], "caution": "Some of these results are doubtful; see the notes after them.", "values": {"formation_energy_eV_per_atom": -1.301, "energy_above_hull_meV_per_atom": 20, "cohesive_energy_eV_per_atom": 3.91, "band_gap_eV": 3.15, "gap_is_direct": false, "least_direct_gap_eV": 3.22, "density_g_per_cm3": 4.21, "volume_Å3_per_atom": 13.62, "magnetic_order": "none", "dimensions_of_bonding": 2, "is_polar": false, "nearest_neighbours_Å": {"S–O": 1.44, "S–F": 1.6, "Ag–O": 2.29}, "neighbours": {"Ag": "4 O (2 at 2.29 and 2 at 2.46 Å) [AgO₄, with angles of 74, 102, 107 and 144°]", "S": "3 O (2 at 1.44 and 1 at 1.45 Å) and 1 F at 1.60 Å", "O1": "1 S at 1.45 Å and 2 Ag at 2.46 Å", "O2": "1 S at 1.44 Å and 1 Ag at 2.29 Å (S–O–Ag 136°)", "F": "1 S at 1.60 Å"}, "shortest_distances_of_other_pairs_Å": {"Ag–Ag": 3.87}, "lowest_mixture_of_other_formulas": [{"formula": "Ag2SO4", "space_group": "Fddd", "share_of_atoms": 0.583, "formation_energy_eV_per_atom": -1.012, "structure_is_from": "the Materials Project"}, {"formula": "SO2F2", "space_group": "P4_12_12", "share_of_atoms": 0.417, "formation_energy_eV_per_atom": -1.669, "structure_is_from": "the Materials Project"}], "energy_above_that_mixture_meV_per_atom": -15}, "structure": {"cell": {"a": 9.237, "b": 7.799, "c": 4.599, "beta": 99.46}, "sites": [["Ag", "4g", 0, 0.2517, 0], ["S", "4i", 0.273, 0, 0.3669], ["O", "4i", 0.116, 0, 0.2631], ["O", "8j", 0.1532, 0.3425, 0.6859], ["F", "4i", 0.2843, 0, 0.7172]], "relaxed_in": "r²SCAN+rVV10", "before_relaxation": {"source": "a calculated one from the Open Quantum Materials Database", "space_group": "C2/m", "cell": {"a": 8.615, "b": 7.671, "c": 4.611, "beta": 95.46}, "sites": [["Ag", "4g", 0, 0.2372, 0], ["S", "4i", 0.2734, 0, 0.3929], ["O", "4i", 0.1076, 0, 0.2967], ["O", "8j", 0.1463, 0.3398, 0.6609], ["F", "4i", 0.2763, 0, 0.7459]]}}, "notes_on_the_results": {"notes": ["DFT reaches this structure both by itself and after a learned potential has taken the relaxation's first steps. No distortion of lower symmetry was looked for, except any that an order of spins or orbitals brings, so the crystal may be unstable against one.", "In a separate calculation of its elastic constants at 0 K, a strain lowered the structure's energy, so it came out mechanically unstable. These values are for it undistorted.", "Through its 4 O, Ag shares an edge with 1 Ag, and corners with 4 S. Through its 3 O and 1 F, S shares corners with 4 Ag.", "The strongest bonds, judged by their lengths, form layers, and the shortest contact between those is Ag–F at 2.93 Å.", "The crystal lies 20 meV per atom above another structure of this formula, one from the Materials Project in space group P2_1. That structure has a formation energy of −1.321 eV per atom and 13.4 Å³ per atom, and is listed with 24 atoms in its primitive cell. On its own mesh of k-points, that structure's gap is 2.9 eV in r²SCAN+rVV10.", "No moments survive from a start with parallel spins.", "The band gap is indirect, from a point near k = (0.15, 0, −0.47) to Γ. The least direct gap lies at Γ. Here k is in the reciprocal axes of the conventional cell."]}, "run_times": {"relaxation_and_ground_state": ["The learned potential PET-MAD, first guess at the structure, which DFT may not use (12 atoms): 17 s on 4 vCPUs (AMD EPYC).", "r²SCAN+rVV10 single point, 2 runs (12 atoms, spin-polarised): 12 s (60 k-points) and 12 s (64 k-points) on 4 vCPUs (AMD EPYC).", "r²SCAN+rVV10 relaxation, 2 runs (12 atoms): 9 s (252 k-points, 2 steps) and 12 s (60 k-points, 10 steps) on 16 vCPUs (AMD EPYC).", "r²SCAN+rVV10 relaxation, 2 runs (12 atoms): 16 s (40 k-points, 6 steps) and 18 s (48 k-points, 7 steps) on 4 vCPUs (AMD EPYC).", "r²SCAN+rVV10 single point with band energies (12 atoms, 64 k-points, bands at 118 k-points): 7 s on 16 vCPUs (AMD EPYC).", "r²SCAN+rVV10 single point with band energies, 2 runs (12 atoms, 64 k-points): 9 s (bands at 21 k-points) and 9 s (bands at 15 k-points) on 4 vCPUs (AMD EPYC).", "Together these used 14 vCPU-minutes."]}}